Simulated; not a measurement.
{"material": "amorphous Ti₆₆Hf₁₉Y₁₅ oxide", "nominal_atomic_percent": {"Hf": 6.5, "O": 65.81, "Ti": 22.56, "Y": 5.13}, "how_its_cells_were_made": "The learned potential PET-MAD-S 1.6 cooled 6 melts of about 100 atoms (starting temperature 3000 to 3400 K) at 67 to 75 K/ps, with its pressure corrected to DFT's, to 45% of their starting temperature, and then to 300 K in a few ps. VASP, in r²SCAN+rVV10 without spin, then relaxed each glass's atoms and volume at 0 K. Springs kept the hot anions from pairing. So fast a quench leaves more disorder than a real glass has, and the composition may really crystallise or unmix.", "cell": "Number 4 of 6. One cell's values scatter about the glass's.", "atoms_in_the_cell": {"Hf": 7, "O": 64, "Ti": 22, "Y": 4}, "structure": {"method": "A learned potential's quench, last relaxed in r²SCAN+rVV10 by our DFT code.", "cubic_cell_side_angstrom": 10.37, "positions_angstrom": {"Hf": [[8.84, 0.55, 2.51], [6.12, 9.35, 0.55], [7.03, 8.5, 7.78], [1.91, 6.46, 5.28], [1.72, 4.02, 7.26], [6.96, 4.82, 5.94], [7.07, 8.39, 3.67]], "O": [[2.07, 2.01, 7.66], [0.19, 4.0, 3.56], [8.55, 4.64, 7.36], [2.37, 4.58, 5.48], [1.76, 5.24, 10.36], [8.48, 4.45, 10.13], [8.54, 4.73, 4.57], [5.02, 1.37, 8.57], [8.59, 7.13, 3.03], [3.68, 6.59, 4.06], [6.74, 6.32, 7.69], [7.29, 6.88, 10.26], [10.34, 8.99, 9.8], [4.13, 6.51, 8.63], [8.67, 1.18, 0.59], [7.87, 2.21, 8.77], [5.95, 0.91, 0.83], [2.59, 9.07, 3.67], [0.2, 3.71, 8.64], [9.94, 9.49, 4.31], [3.13, 7.75, 6.27], [5.08, 8.63, 4.1], [5.35, 2.72, 2.37], [2.32, 1.25, 2.58], [2.59, 4.18, 2.47], [3.08, 10.04, 7.52], [5.79, 7.79, 1.89], [7.47, 0.12, 7.57], [5.29, 8.54, 6.7], [1.24, 6.41, 3.36], [5.72, 4.6, 9.9], [4.13, 9.64, 1.44], [0.55, 8.93, 6.96], [7.83, 9.22, 1.84], [6.43, 6.46, 4.62], [5.98, 3.56, 4.68], [10.03, 1.0, 7.99], [3.43, 3.82, 8.39], [10.18, 6.77, 5.23], [3.61, 2.38, 0.41], [0.42, 2.99, 1.0], [10.2, 5.73, 1.57], [1.25, 6.1, 7.36], [5.61, 1.18, 5.84], [7.77, 9.3, 9.65], [6.09, 3.59, 7.39], [4.03, 6.17, 1.57], [4.85, 5.44, 6.27], [1.77, 0.51, 5.38], [2.15, 8.15, 9.1], [9.92, 6.36, 9.5], [8.08, 2.48, 5.98], [7.27, 0.14, 3.83], [7.73, 8.51, 5.65], [2.21, 0.41, 9.87], [10.36, 1.57, 3.54], [0.14, 3.07, 6.1], [7.98, 2.4, 3.04], [5.29, 8.78, 9.16], [2.22, 7.83, 1.37], [6.5, 5.0, 1.98], [0.35, 9.81, 1.87], [4.62, 0.88, 3.63], [8.94, 7.63, 7.72]], "Ti": [[1.43, 0.35, 7.13], [9.8, 5.82, 3.49], [9.28, 3.0, 4.51], [2.06, 5.9, 1.6], [9.55, 8.4, 5.74], [5.82, 6.02, 0.77], [9.28, 2.85, 7.49], [3.88, 8.08, 2.49], [4.26, 1.28, 1.79], [1.56, 9.34, 0.28], [8.67, 0.53, 9.17], [4.88, 7.09, 5.47], [0.51, 7.53, 8.34], [3.35, 1.81, 9.1], [6.38, 1.72, 7.4], [1.31, 2.85, 2.52], [0.01, 4.5, 0.0], [4.89, 4.9, 8.22], [3.79, 8.23, 8.13], [8.21, 5.81, 8.79], [6.2, 1.78, 4.06], [1.24, 10.27, 3.54]], "Y": [[9.15, 7.7, 0.89], [3.96, 10.07, 5.39], [4.64, 4.64, 3.34], [7.03, 2.98, 0.76]]}}, "density": {"method": "The volume that VASP's r²SCAN+rVV10 gave after the learned potential's quench.", "known_error": "It was 4% from the measured density (root mean square) in 45 oxide glasses and dense films.", "g_per_cm3": 5.48}, "thermal_conductivity": {"method": "Calculated by the harmonic theory of Allen and Feldman, in r²SCAN+rVV10 without spin, by our plane-wave PAW DFT code. That relaxed the cell's atoms again at its volume, to 0.003 eV/Å, and found its force constants by perturbation theory, at 500 eV and Γ. They were interpolated to 4×4×4 wavevectors, with the long-ranged forces of the Born charges. A mode's diffusivity sums its couplings to the others by the heat flux, and we gave that sum's delta function a Gaussian's standard deviation of 1.2 meV, which is four spacings of the lower half of the modes. The modes have Bose–Einstein statistics, and the structure is frozen at every temperature. Anharmonicity, the long free paths of sound waves, any electrons' heat and a film's interfaces are left out.", "known_error": "It usually reads low, and it failed its check on films. For about 55 bulk oxide glasses at room temperature, it gave a median 0.8 of the measured value, and 0.65 to 1.1 for eight in ten. About a quarter of those were measured as diffusivities, which we multiplied by our own heat capacities. For 19 oxide and nitride films the median was 0.8 too, but that range was 0.5 to 1.6, and it predicted the changes between one laboratory's films no better than assuming none. In–Zn and In–Ga–Zn oxides read 0.45 to 0.75, and no oxide of Hf or Zr could be checked. Other temperatures are nearly unchecked, and the cold values can be much lower still, as Si₃N₄'s was at 100 K.", "at_300_k_w_per_m_k": 1.05, "along_x_y_and_z_at_300_k_w_per_m_k": [1.04, 1.01, 1.09], "by_temperature_w_per_m_k": {"100 K": 0.453, "150 K": 0.677, "200 K": 0.844, "250 K": 0.964, "300 K": 1.05, "400 K": 1.15, "500 K": 1.21, "600 K": 1.25}}, "dielectric_response": {"method": "Perturbation theory in r²SCAN+rVV10 by our DFT code, on a shifted 2×2×2 mesh, with the ions' part from the harmonic modes at Γ. One soft mode can dominate that part in a cell.", "known_error": "These weren't themselves checked against measurements. In 356 oxide cells both constants were a median 2% above those of a method in VASP, whose static constant erred by about 25% against measured oxides. That one was 1.6 to 1.8 times too high for five of nine films with much La or Zr, and only 0.4 to 0.6 of the four highest measured constants, those of Nb₂O₅, SrTa₂O₆, LaLuO₃ and a bismuth borate.", "electronic_dielectric_constant": 5.22, "static_dielectric_constant": 26.6, "mean_born_charges_e": {"Hf": 5.23, "O": -2.62, "Ti": 5.2, "Y": 4.08}}, "run_times": ["r²SCAN+rVV10 relaxation, perturbation theory with a field and Allen–Feldman sums in our DFT code (97 atoms): 493 s on 16 vCPUs (AMD EPYC)."]}